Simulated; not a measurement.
{"material": "amorphous Bi₄₆Al₄₀Te₁₄ oxide", "nominal_atomic_percent": {"Al": 15.56, "Bi": 17.9, "O": 61.09, "Te": 5.45}, "how_its_cells_were_made": "The learned potential PET-MAD-S 1.6 cooled 6 melts of about 101 atoms (starting temperature 3600 to 3900 K) at 80 to 86 K/ps, with its pressure corrected to DFT's, to 45% of their starting temperature, and then to 300 K in a few ps. VASP, in r²SCAN+rVV10 without spin, then relaxed each glass's atoms and volume at 0 K. Springs kept the hot anions from pairing. So fast a quench leaves more disorder than a real glass has, and the composition may really crystallise or unmix.", "cell": "Number 6 of 6. One cell's values scatter about the glass's.", "atoms_in_the_cell": {"Al": 16, "Bi": 18, "O": 63, "Te": 6}, "structure": {"method": "A learned potential's quench, last relaxed in r²SCAN+rVV10 by our DFT code.", "cubic_cell_side_angstrom": 11.575, "positions_angstrom": {"Al": [[2.21, 5.63, 8.09], [0.42, 10.71, 10.78], [10.94, 5.79, 9.54], [8.61, 3.69, 9.55], [5.09, 8.19, 0.5], [10.0, 7.92, 6.86], [6.68, 10.63, 10.96], [2.7, 0.51, 8.31], [8.25, 6.25, 4.79], [8.86, 1.54, 2.41], [9.4, 0.87, 11.08], [5.84, 5.69, 2.16], [7.31, 8.81, 6.17], [11.47, 8.27, 8.95], [0.15, 0.99, 1.5], [10.53, 7.18, 3.64]], "Bi": [[6.43, 2.44, 0.22], [6.01, 3.18, 4.29], [1.96, 2.83, 6.31], [1.21, 2.85, 10.21], [10.02, 8.28, 0.52], [4.43, 4.89, 10.74], [1.51, 9.26, 2.03], [4.99, 6.3, 5.76], [9.15, 5.05, 1.53], [5.05, 9.04, 3.25], [2.87, 3.48, 1.94], [7.37, 6.77, 9.78], [11.43, 11.36, 8.08], [1.91, 9.14, 6.05], [9.97, 3.52, 5.08], [3.57, 0.46, 11.51], [5.01, 3.04, 8.05], [5.05, 11.51, 6.19]], "O": [[9.89, 4.62, 10.18], [2.68, 11.17, 2.43], [5.91, 7.26, 8.14], [3.63, 8.62, 1.68], [8.34, 11.08, 11.04], [1.58, 11.22, 9.5], [11.15, 7.19, 1.9], [10.0, 8.98, 3.35], [3.38, 6.22, 9.35], [5.77, 9.47, 6.73], [1.66, 8.05, 8.94], [9.19, 3.05, 3.21], [6.02, 9.64, 0.63], [8.84, 6.4, 3.14], [5.47, 3.86, 6.21], [7.68, 9.9, 4.8], [0.96, 10.33, 4.4], [5.81, 5.28, 3.9], [0.19, 10.89, 0.98], [5.82, 7.42, 2.06], [8.62, 8.87, 7.25], [0.88, 5.11, 9.09], [9.69, 7.16, 5.35], [3.71, 1.6, 7.05], [10.95, 9.77, 9.67], [5.69, 0.56, 10.93], [1.46, 1.79, 0.61], [8.95, 2.97, 7.95], [10.05, 1.48, 1.08], [10.42, 6.91, 8.24], [4.2, 11.0, 8.1], [2.25, 6.55, 6.55], [0.57, 4.66, 6.3], [0.65, 7.55, 4.58], [4.23, 2.14, 1.04], [1.72, 11.16, 6.95], [3.56, 10.58, 4.95], [7.15, 4.68, 9.51], [11.26, 7.25, 10.55], [7.22, 1.54, 1.85], [3.99, 2.93, 3.83], [7.09, 4.62, 1.52], [6.54, 1.42, 7.6], [5.67, 6.72, 11.12], [3.16, 1.71, 9.75], [8.27, 4.63, 5.39], [4.37, 5.03, 1.38], [3.94, 8.6, 10.62], [2.47, 4.23, 11.34], [6.93, 7.26, 5.39], [3.02, 4.1, 7.65], [8.38, 2.24, 10.54], [6.3, 9.63, 9.47], [8.74, 1.35, 5.77], [4.03, 7.72, 4.53], [8.61, 6.77, 0.28], [11.15, 5.33, 3.99], [9.14, 11.55, 3.13], [10.95, 0.67, 10.27], [1.16, 1.85, 7.98], [0.52, 1.21, 3.21], [11.44, 8.98, 7.16], [1.47, 9.23, 11.39]], "Te": [[8.39, 1.21, 7.58], [9.49, 10.38, 4.48], [2.05, 0.29, 4.07], [1.31, 5.77, 4.9], [4.89, 8.92, 8.46], [2.31, 7.58, 10.65]]}}, "density": {"method": "The volume that VASP's r²SCAN+rVV10 gave after the learned potential's quench.", "known_error": "It was 4% from the measured density (root mean square) in 45 oxide glasses and dense films.", "g_per_cm3": 6.39}, "thermal_conductivity": {"method": "Calculated by the harmonic theory of Allen and Feldman, in r²SCAN+rVV10 without spin, by our plane-wave PAW DFT code. That relaxed the cell's atoms again at its volume, to 0.003 eV/Å, and found its force constants by perturbation theory, at 500 eV and Γ. They were interpolated to 4×4×4 wavevectors, with the long-ranged forces of the Born charges. A mode's diffusivity sums its couplings to the others by the heat flux, and we gave that sum's delta function a Gaussian's standard deviation of 1.1 meV, which is four spacings of the lower half of the modes. The modes have Bose–Einstein statistics, and the structure is frozen at every temperature. Anharmonicity, the long free paths of sound waves, any electrons' heat and a film's interfaces are left out.", "known_error": "It usually reads low, and it failed its check on films. For about 55 bulk oxide glasses at room temperature, it gave a median 0.8 of the measured value, and 0.65 to 1.1 for eight in ten. About a quarter of those were measured as diffusivities, which we multiplied by our own heat capacities. For 19 oxide and nitride films the median was 0.8 too, but that range was 0.5 to 1.6, and it predicted the changes between one laboratory's films no better than assuming none. In–Zn and In–Ga–Zn oxides read 0.45 to 0.75, and no oxide of Hf or Zr could be checked. Other temperatures are nearly unchecked, and the cold values can be much lower still, as Si₃N₄'s was at 100 K.", "at_300_k_w_per_m_k": 0.534, "along_x_y_and_z_at_300_k_w_per_m_k": [0.512, 0.55, 0.541], "by_temperature_w_per_m_k": {"100 K": 0.271, "150 K": 0.371, "200 K": 0.445, "250 K": 0.497, "300 K": 0.534, "400 K": 0.581, "500 K": 0.607, "600 K": 0.622}}, "dielectric_response": {"method": "Perturbation theory in r²SCAN+rVV10 by our DFT code, on a shifted 2×2×2 mesh, with the ions' part from the harmonic modes at Γ. One soft mode can dominate that part in a cell.", "known_error": "These weren't themselves checked against measurements. In 356 oxide cells both constants were a median 2% above those of a method in VASP, whose static constant erred by about 25% against measured oxides. That one was 1.6 to 1.8 times too high for five of nine films with much La or Zr, and only 0.4 to 0.6 of the four highest measured constants, those of Nb₂O₅, SrTa₂O₆, LaLuO₃ and a bismuth borate.", "electronic_dielectric_constant": 4.19, "static_dielectric_constant": 17.2, "mean_born_charges_e": {"Al": 2.92, "Bi": 3.83, "O": -2.19, "Te": 3.73}}, "run_times": ["r²SCAN+rVV10 relaxation, perturbation theory with a field and Allen–Feldman sums in our DFT code (103 atoms): 886 s on 16 vCPUs (AMD EPYC)."]}